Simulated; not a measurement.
{"formula": "Rb2HfBr5F", "space_group": "I4mm", "property": "spin–orbit splittings at the band edges", "method": {"name": "r²SCAN with spin–orbit coupling", "program": "dft", "known_error": "In our tests on 11 semiconductors with no atom heavier than tellurium, r²SCAN's split-off energies were typically 5% under the measured ones (in Carrier and Wei, arXiv:cond-mat/0403409), while its gaps are usually too narrow, and its spin splittings have had only one test against measurement (Sakano et al., arXiv:1205.3005)."}, "notes": ["The bands, and so the gap, were made self-consistent with spin–orbit coupling, with no atom moved.", "The remaining notes are on the crystal's structure and ground state.", "The gap of a halide in r²SCAN+rVV10 is typically 25 to 35% too narrow, by our tests.", "With spin–orbit coupling a gap in r²SCAN+rVV10 is usually too narrow, so it needn't be nearer the real one than the gap without."], "values": {"r²SCAN_gap_without_the_coupling_eV": 3.49, "r²SCAN_gap_with_the_coupling_eV": 3.35, "valence_top_at": "Γ", "conduction_bottom_at": "Γ", "valence_split_off_energy_eV": 0.25, "valence_spin_splitting_meV": 0, "valence_spin_splitting_coefficient_α_eV_Å": "under 0.05", "conduction_spin_splitting_meV": 0, "conduction_spin_splitting_coefficient_α_eV_Å": "under 0.05"}, "structure": {"cell": {"a": 7.512, "c": 10.13}, "sites": [["Rb", "4b", 0, 0.5, 0], ["Hf", "2a", 0, 0, 0.2461], ["Br", "2a", 0, 0, 0.5048], ["Br", "8c", 0.2465, 0.2465, 0.2499], ["F", "2a", 0, 0, 0.0554]], "relaxed_in": "r²SCAN+rVV10", "starting_structure": "a calculated one from the Alexandria database"}, "ground_state": {"method": "r²SCAN+rVV10", "program": "dft", "energy_above_hull_meV_per_atom": 38, "magnetic_order": "none"}, "notes_on_the_results": {"notes": ["Without the coupling, the valence edge at Γ has three levels within 167 meV. With it, the second pair of levels there lies 122 meV lower than the first, and the third 345 meV lower. That fits one threefold level which the crystal field has split, with a split-off energy of 245 meV, though the levels' orbitals weren't examined.", "Without the coupling, the conduction edge isn't a threefold level that lies clear of the other bands, so it gets no split-off energy.", "Spins at the valence edge: the band's two branches lie within 1 meV of each other. Near Γ they have no splitting that is linear in k, or one with a coefficient under 0.05 eV Å. The fit gives about 0.048, which is too small to be resolved here.", "Spins at the conduction edge: the band's two branches lie within 1 meV of each other. Near Γ they have no splitting that is linear in k, or one with a coefficient under 0.05 eV Å. The fit gives about 0.024, which is too small to be resolved here."]}, "run_times": {"this_property": ["r²SCAN single point, 2 runs (9 atoms): 10 s (3×3×3 k-mesh) and 18 s (5×5×5 k-mesh) on 4 vCPUs (Intel Xeon).", "r²SCAN single point with band energies, 2 runs (9 atoms, 3×3×3 k-mesh): 12 s (bands at 16 k-points) and 23 s (bands at 38 k-points) on 4 vCPUs (Intel Xeon).", "r²SCAN+SOC single point with band energies (9 atoms, 3×3×3 k-mesh, with a search for the band edges over many further k-points): 23 s on 16 vCPUs (Intel Xeon).", "Together these used 10 vCPU-minutes."]}}